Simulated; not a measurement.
{"formula": "C2P4O4S4F4", "space_group": "P2/c", "property": "electric field gradients and quadrupole couplings", "method": {"name": "r²SCAN+rVV10", "program": "dft", "known_error": "In our tests on 74 crystals, 83 quadrupole couplings of various elements lay typically 10% from the measured ones, and within 25% four times in five, though small ones can be far off."}, "notes": ["The gradients are for atoms at rest. Vzz is the tensor's principal value of largest size. A coupling is the size of eQVzz/h, for the isotope's tabulated quadrupole moment Q (Stone, IAEA, INDC(NDS)-0833, 2021). A site's number counts its element's sites in the structure's order.", "The remaining notes are on the crystal's structure and ground state.", "In a crystal of molecules, the gap in r²SCAN+rVV10 was typically 35 to 45% narrower than by G₀W₀ in our tests."], "caution": "Some of these results are doubtful; see the notes after them.", "values": {"sites": {"C": {"Vzz_1e21_V_per_m2": -3.92, "asymmetry": 0.96}, "P1": {"Vzz_1e21_V_per_m2": -8.26, "asymmetry": 0.77}, "P2": {"Vzz_1e21_V_per_m2": -8.27, "asymmetry": 0.78}, "O1": {"Vzz_1e21_V_per_m2": 13.7, "asymmetry": 0.28, "Vzz_axis": "at 24° to its shortest bond (to P)", "isotope": "17O", "quadrupole_coupling_size_MHz": 8.49, "highest_NQR_line_MHz": 2.51}, "O2": {"Vzz_1e21_V_per_m2": 13.8, "asymmetry": 0.28, "Vzz_axis": "at 24° to its shortest bond (to P)", "isotope": "17O", "quadrupole_coupling_size_MHz": 8.52, "highest_NQR_line_MHz": 2.52}, "O3": {"Vzz_1e21_V_per_m2": 13.6, "asymmetry": 0.3, "Vzz_axis": "at 25° to its shortest bond (to P)", "isotope": "17O", "quadrupole_coupling_size_MHz": 8.44, "highest_NQR_line_MHz": 2.49}, "S1": {"Vzz_1e21_V_per_m2": 17.0, "asymmetry": 0.01, "isotope": "33S", "quadrupole_coupling_size_MHz": 28.5, "highest_NQR_line_MHz": 14.3}, "S2": {"Vzz_1e21_V_per_m2": 17.0, "asymmetry": 0.02, "isotope": "33S", "quadrupole_coupling_size_MHz": 28.5, "highest_NQR_line_MHz": 14.3}, "F1": {"Vzz_1e21_V_per_m2": 28.4, "asymmetry": 0.09}, "F2": {"Vzz_1e21_V_per_m2": 28.3, "asymmetry": 0.1}}}, "structure": {"cell": {"a": 8.189, "b": 6.322, "c": 13.625, "beta": 114.84}, "sites": [["C", "4g", 0.2693, 0.2384, 0.3206], ["P", "4g", 0.1279, 0.4138, 0.365], ["P", "4g", 0.1324, 0.0643, 0.2029], ["O", "2e", 0, 0.5192, 0.25], ["O", "2e", 0, 0.9586, 0.25], ["O", "4g", 0.0038, 0.2394, 0.1191], ["S", "4g", 0.2455, 0.398, 0.9794], ["S", "4g", 0.2545, 0.1215, 0.6497], ["F", "4g", 0.3726, 0.1139, 0.4045], ["F", "4g", 0.3767, 0.3621, 0.2919]], "relaxed_in": "r²SCAN+rVV10", "starting_structure": "a measured one from the Crystallography Open Database"}, "ground_state": {"method": "r²SCAN+rVV10", "program": "dft", "energy_above_hull_meV_per_atom": 358, "magnetic_order": "none"}, "notes_on_the_results": {"notes": ["By Löwdin's projections, O1's p orbital along the axis of Vzz holds 1.44 electrons, and the two across it 1.80 each on average; O2's p orbital along the axis of Vzz holds 1.44 electrons, and the two across it 1.80 each on average; O3's p orbital along the axis of Vzz holds 1.44 electrons, and the two across it 1.79 each on average. These counts move charge from anions to cations, so they compare only between sites with like neighbours, and to about 0.03 electron. In our tests such counts followed large changes of a gradient, but not always those of about 10%.", "Where the asymmetry is near 1, Vzz's sign and axis say little."]}, "run_times": {"this_property": ["r²SCAN+rVV10 single point with electric field gradients (36 atoms, 60 k-points): 25 s on 16 vCPUs (Intel Xeon).", "r²SCAN+rVV10 single point (36 atoms, 60 k-points): 25 s on 16 vCPUs (AMD EPYC).", "Together these used 13 vCPU-minutes."]}}